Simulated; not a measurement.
{"formula": "Ba2SbSe3", "space_group": "Immm", "property": "orbital make-up of the electronic states", "method": {"name": "r²SCAN+rVV10, with Löwdin's projections of the states", "program": "our DFT code", "known_error": "In our tests on 61 crystals, our DFT code and VASP agreed within 0.05 eV on a centre and 1 point on a share nine times in ten, but another choice of orbitals often changes a share by 10 to 60% of itself, and typically moves a centre by 0.1 eV, or by 0.3 for an early metal's d and 0.7 for a metal's p."}, "notes": ["Our DFT code projects the states on free atoms' orbitals, made orthogonal by Löwdin's method, and our own script averages over energy, so counts and shares are approximate.", "A shell's centre is the mean energy of the middle 80% of its filled states, over all its element's atoms, and its marks are the means around their 10% and 90% points. Its count includes its share of the bonds, so a formally empty shell has one too.", "Energies are from the Fermi level, and states are counted down to −17 eV. A shell may have gaps between its marks, so its centre is a mean and needn't be a level. Weight in a distant band can pull a mark far out, and the centre too.", "Densities of states are of both spins, and are converged to about 5%, except beside narrow peaks and in dips. Those at the Fermi level are averaged over about 0.1 eV, so beside a steep edge they take in its tail.", "The rest of the states lies in shells that aren't named, such as most elements' outer s, or in no orbital, as between the atoms. Most metals' empty p shells aren't projected on, so their neighbours' counts and shares take in part of that weight.", "The empty d shell of Ba is projected on for the shares, and not for the counts.", "The d shell of Ba is wide enough to take in part of the neighbours' states, so its weight at the Fermi level can be too high.", "These states are calculated without spin–orbit coupling, which would split Ba 5p, Sb 5p and Se 4p."], "structure": {"cell": {"a": 4.215, "b": 5.366, "c": 17.257}, "sites": [["Ba", "4i", 0, 0, 0.3521], ["Sb", "2a", 0, 0, 0], ["Se", "2d", 0.5, 0, 0.5], ["Se", "4i", 0, 0, 0.165]], "relaxed_in": "r²SCAN+rVV10", "starting_structure": "a calculated one from the Alexandria database"}, "values": {"filled_shells": {"Ba 5p": {"electrons_per_atom": 6.0, "centre_eV": -13.27, "lower_mark_eV": -13.9, "upper_mark_eV": -12.4}, "Sb 5s": {"electrons_per_atom": 1.9, "centre_eV": -8.5, "lower_mark_eV": -12.7, "upper_mark_eV": -1.6}, "Sb 5p": {"electrons_per_atom": 2.9, "centre_eV": null, "lower_mark_eV": null, "upper_mark_eV": -0.6}, "Se 4p": {"electrons_per_atom": 5.1, "centre_eV": -2.37, "lower_mark_eV": -4.8, "upper_mark_eV": -1.2}}, "states_at_the_fermi_level_per_eV_per_atom": 0.17, "mean_states_per_eV_per_atom_in_ranges_from_the_fermi_level": {"−1.5 to 0 eV": 0.45, "−0.3 to 0 eV": 0.22, "0 to 0.3 eV": 0.13, "0 to 1.5 eV": 0.13}, "shares_at_the_fermi_level_percent": {"Se 4p": 40, "Sb 5p": 40, "Sb 5s": 10, "Ba 5d": 7, "the rest": 3}, "states_at_the_fermi_level_per_eV_per_atom_of_its_element": {"Ba 5d": 0.034, "Sb 5s": 0.1, "Sb 5p": 0.39, "Se 4p": 0.13}}, "ground_state": {"method": "r²SCAN+rVV10", "program": "our DFT code", "energy_above_hull_meV_per_atom": 99, "magnetic_order": "none"}, "notes_on_the_results": {"notes": ["Part of Sb 5p lies far down, among the s bands, which pull its lower mark down to −9.9 eV, and can pull its centre too, which comes out at −3.39 eV, so neither is given as a value.", "Within 1.5 eV of the Fermi level the density of states, per eV and atom and averaged over about 0.1 eV, is highest (1.16) at −1.20 eV. It stays above half of that from −2.98 to −1.02 eV, which reaches beyond those 1.5 eV. Within 1.5 eV of the Fermi level it is lowest (0.10) at +0.40 eV."]}, "run_times": {"this_property": ["Our DFT code, r²SCAN+rVV10 single point with density of states, 2 runs (6 atoms, 9×9×9 k-mesh, 16×16×16 k-mesh for the density of states): 30 to 35 s each on 16 vCPUs (AMD EPYC).", "Of these, the runs added for the analysis of the shells (methods run: r²SCAN+rVV10) used 8.0 vCPU-minutes.", "Of these, the runs added for the analysis of the Fermi level (methods run: r²SCAN+rVV10) used 9.3 vCPU-minutes.", "A calculation may also rest on runs that weren't added for it."]}}